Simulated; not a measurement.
{"formula": "Ba6RhP2I3", "space_group": "C2/m", "property": "band gap", "method": {"name": "HSE06, without phonons or spin–orbit coupling, but for the values that name the coupling", "program": "dft", "known_error": "In our tests on 13 compounds of Ru, Rh or Os without moments, to which it gave under 2.3 eV, HSE06's gap was always wider than the measured one, by 0.35 eV on average."}, "notes": ["HSE06's band edges were sought on its k-mesh, at points where the ground state's bands lie at or near their edges, and where its own levels pointed to a narrower gap. So a place that symmetry doesn't fix is usually taken from those bands, and is only rough.", "The change that spin–orbit coupling makes to the gap is from HSE06 made self-consistent with it.", "Coordinates of k are in the reciprocal axes of the conventional cell."], "structure": {"cell": {"a": 8.065, "b": 13.967, "c": 8.69, "beta": 108.03}, "sites": [["Ba", "4i", 0.2588, 0, 0.802], ["Ba", "8j", 0.2282, 0.1624, 0.1973], ["Rh", "2a", 0, 0, 0], ["P", "4g", 0, 0.3335, 0], ["I", "2d", 0, 0.5, 0.5], ["I", "4h", 0, 0.1688, 0.5]], "relaxed_in": "r²SCAN+rVV10", "starting_structure": "a calculated one from the Alexandria database"}, "values": {"band_gap_eV": 1.92, "gap_type": "indirect", "valence_top_at": "near k = (0.59, 0.03, 0.02)", "conduction_bottom_at": "zone-boundary point k = (0, 1, 0.5)", "least_direct_gap_eV": 1.97, "least_direct_gap_at": "zone-boundary point k = (0, 1, 0.5)", "band_gap_with_spin_orbit_eV": 1.92, "least_direct_gap_with_spin_orbit_eV": 1.96}, "ground_state": {"method": "r²SCAN+rVV10", "program": "dft", "energy_above_hull_meV_per_atom": 0, "band_gap_eV": 1.75, "band_gap_with_spin_orbit_eV": 1.74, "magnetic_order": "none"}, "run_times": {"this_property": ["HSE06 single point with band energies, 2 runs (12 atoms): 24 s (8 k-points, bands at 2 k-points) and 61 s (3×3×3 k-mesh, bands at 9 k-points) on 16 vCPUs (Intel Xeon).", "HSE06+SOC single point with band energies (12 atoms, 8 k-points, bands at 2 k-points): 64 s on 32 vCPUs (Intel Xeon).", "Together these used 57 vCPU-minutes."]}}